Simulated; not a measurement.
{"step": "Al(CH3CH(CH2)CH3)2(Cp)* → Al(CH3CH(CH2)CH3)(Cp)* + CH3CH(CH2)CH3*", "abbreviations": {"CH3CH(CH2)CH3": "isobutyl, C4H9", "Cp": "cyclopentadienyl, C5H5"}, "face": "θ-CuAl₂(001)", "about": "Part of a network of reactions for the thermal atomic layer deposition of CuAl2 on itself. The slab was cut from the crystal at rev-vdW-DF2's lattice (a = 6.044, c = 4.870 Å), and is 7.1 Å thick, with its lowest 55% of atoms held and Al outermost. In rev-vdW-DF2 it had the lowest surface energy of 29 endings of 9 low-index faces that aren't polar, each in its smallest cell, at chemical potentials midway between those of the film's equilibria with its two neighbouring solids. In rev-vdW-DF2's tests of this slab with Cl, CO and an adatom, a finer k-mesh than the energies' moved an energy of adsorption by up to 0.07 eV (5.8%), a wider cell (where the site was the same) by 0.02 eV (1.8%), and more held layers by 0.10 eV (8.0%), where the percentages are of those energies' mean size. The film is taken to be this form of the crystal, though it may grow in another, or be amorphous.", "method": "Plane-wave PAW DFT in our DFT code. rev-vdW-DF2 made the structures and vibrations, from starts that learned potentials proposed, and r²SCAN+rVV10, optB88-vdW and RPBE are single points on those structures. optB88-vdW is close kin to rev-vdW-DF2, so their agreement shows little, and RPBE has no dispersion, so it binds large fragments too weakly. A star marks what is adsorbed. Each fragment is alone in its cell on a clean face, where a film that grows is crowded and rough. Energies are electronic, with no zero-point energy unless they say so. The slab is Al80Cu30, with its lowest 60 atoms held, in a cell of 1.83 nm² by 27.5 Å, with a dipole correction. Its k-mesh is 2×2 shifted for structures and 3×3 for energies, which are extrapolated from a Gaussian smearing of 0.2 eV. Each energy had a search for lower electronic states. rev-vdW-DF2's also tested for a magnet, and the other methods have spin only where it found one. Wavenumbers are with the slab held still, so by the reduced mass the stretch of a bond to one of its atoms is too low, by up to about half where that atom is much the lighter. Reactants and products are each at their lowest found, and apart, from runs that aren't among those timed here. Free molecules and solids were relaxed in rev-vdW-DF2 too, in cells and meshes of their own, and each method has one cutoff for them and the slab. Atoms count as bonded within 1.22 times the sum of their covalent radii plus 0.1 Å, and hollows of different stacking aren't told apart.", "search": "The learned potential PET-MAD began 18 scans and 40 guesses with the bonds half made, and refined the lowest, which it also tried at 24 other places. Another learned potential climbed from 32 copies of the lowest tops. DFT tried 4 of the lowest paths, and a lower one may exist. Moves between sites and conformers are taken to be faster than the step. One calculator jumped between all these structures, which is the likely cause of any warning on its trajectory's energy.", "known_errors": ["Against 15 barriers of small molecules on Ru, Rh, Ir and NiAl, derived from measurements (three are those of functionals that match molecular beams, one of them RPBE), the mean absolute error was 0.41 eV (46% of the mean size) in rev-vdW-DF2, 0.50 (55%) in r²SCAN+rVV10, 0.35 (39%) in optB88-vdW and 0.16 (18%) in RPBE. On average rev-vdW-DF2 put the 7 from the gas 0.56 eV (77%) too low, the 5 splittings on the surface 0.29 eV (31%) too low and the 3 recombinations 0.28 eV (22%) too high. In rev-vdW-DF2, 29 differences between them of over 0.2 eV (0.87 on average) were 58% off, and 86% had the right sign. So rev-vdW-DF2 missed our pass mark (0.2 eV and 25%, with differences under 50% off and 85% right in sign). RPBE met it. Trends between faces are barely tested. No measured case had a halogen, a precursor or a large ligand, or was on Mo or a silicide.", "In all 26 whole reactions that were checked against tabulated enthalpies (of metal halides, carbonyls and RuO₄), all four methods put the way from the gaseous precursor to the film too far uphill, by a mean 1.6 to 1.9 eV a molecule (47% to 57% of the mean size). Their spread doesn't show this error, and how it's shared among the steps is unknown.", "A random 162 steps were searched again on PET-MAD alone, about three times as hard and from another seed. In rev-vdW-DF2 its top was over 0.1 eV lower (about 14% of a typical barrier) in 24, and that much higher in 11. Only 10 of the lower ones were converged saddles that lead to the products, and those were at most 0.5 eV lower.", "As a test of the program alone, VASP made r²SCAN+rVV10 single points on the same structures for 1099 steps of smaller fragments without spin. Its barriers differed from our DFT code's by a mean 0.004 eV (0.6% of their mean size), and by at most 0.03."], "outcome": "The top is a saddle that was converged on DFT's forces, with a negative curvature along its mode. DFT relaxations from its two sides gave the structures before and after it. Those could stop at 0.05 eV/Å, so either may be a shelf and no true minimum.", "top_above_the_reactants_eV": {"rev-vdW-DF2": 0.3, "r²SCAN+rVV10": 0.44, "optB88-vdW": 0.29, "RPBE": 0.22, "range": "0.22 eV, 70% of their mean size (0.15 eV without RPBE)"}, "top_above_the_free_molecule_eV": {"rev-vdW-DF2": -0.96, "r²SCAN+rVV10": -0.85, "optB88-vdW": -1.13, "RPBE": 0.71, "range": "1.84 eV, 202% of their mean size (0.28 eV without RPBE)", "signs": "differ, but only by RPBE's"}, "reaction_energy_eV": {"rev-vdW-DF2": -0.27, "r²SCAN+rVV10": -0.24, "optB88-vdW": -0.26, "RPBE": -0.55, "range": "0.31 eV, 94% of their mean size (0.03 eV without RPBE)", "signs": "agree"}, "rates": {"about": "By transition-state theory, at kT/h over the highest in free energy of the top and the two sides, with no tunnelling, diffusion or count of equivalent paths. Where two fragments meet, a constant is per site, and is to be multiplied by both coverages. The adsorbate's atoms vibrate harmonically on a rigid slab, with imaginary modes and those under 50 cm⁻¹ raised to that, which understates the entropy of what is loosely bound.", "°C": [200, 300, 400], "forward": {"rev-vdW-DF2_zero_point_change_to_the_top_eV": 0.03, "rev-vdW-DF2_prefactor_over_the_top_at_300_°C_per_s": "1.2e+13", "log10_rate_constant_per_s": {"rev-vdW-DF2": [9.5, 10.2, 10.6], "r²SCAN+rVV10": [8.0, 9.0, 9.6], "optB88-vdW": [9.6, 10.3, 10.7], "RPBE": [10.4, 10.9, 11.3], "range": [2.4, 1.9, 1.7], "range_without_RPBE": [1.6, 1.3, 1.1]}}, "backward": {"rev-vdW-DF2_zero_point_change_to_the_top_eV": 0.03, "rev-vdW-DF2_prefactor_over_the_top_at_300_°C_per_s": "1.4e+13", "log10_rate_constant_per_s": {"rev-vdW-DF2": [6.7, 7.8, 8.7], "r²SCAN+rVV10": [5.5, 6.9, 7.9], "optB88-vdW": [6.9, 8.1, 8.9], "RPBE": [4.6, 6.1, 7.2], "range": [2.3, 2.0, 1.7], "range_without_RPBE": [1.4, 1.2, 1.0]}}, "from_the_gas": {"about": "Of an ideal gas that is trapped at every collision, and then either leaves or takes this step, on 15 sites a nm².", "collisions_per_site_and_s_at_10_Pa": [5600.0, 5100.0, 4700.0], "log10_chance_per_collision": {"rev-vdW-DF2": [0.0, 0.0, -0.1], "r²SCAN+rVV10": [0.0, -0.1, -0.4], "optB88-vdW": [0.0, 0.0, 0.0], "RPBE": [-14.3, -12.9, -11.9], "range": [14.3, 12.9, 11.9], "range_without_RPBE": [0.0, 0.1, 0.4]}}}, "in_rev-vdW-DF2": {"apart": {"Al(CH3CH(CH2)CH3)2(Cp)*": "Al to 1 Al; C to 1 Al (×2)", "Al(CH3CH(CH2)CH3)(Cp)*": "Al to 2 Al; C to 1 Al (×3)", "CH3CH(CH2)CH3*": "C to 1 Al"}, "along_the_path": {"before": {"eV_against_the_top_on_the_structures_mesh": -0.22, "parting_Al1–C15_Å": 2.02, "bonded": "Al to 1 Al; C to 1 Al"}, "top": {"eV_against_the_top_on_the_structures_mesh": 0.0, "parting_Al1–C15_Å": 2.58, "bonded": "Al to 2 Al; C to 1 Al (×2)"}, "after": {"eV_against_the_top_on_the_structures_mesh": -0.57, "parting_Al1–C15_Å": 4.68, "bonded": "Al to 2 Al; C to 1 Al (×2)"}}, "at_the_top": {"bonds_to_the_slab_Å": {"Al1–Al(s)": [2.55, 3.01], "C15–Al(s)": [2.1], "C28–Al(s)": [2.41]}, "own_bonds_Å": {"Al1–C2": 1.99, "C2–C5": 1.54, "C5–C7": 1.53, "C5–C11": 1.53, "C15–C18": 1.54, "C18–C20": 1.53, "C18–C24": 1.53, "C28–C30": 1.44, "C30–C32": 1.38, "Al1–C34": 2.22, "C32–C34": 1.45, "C28–C36": 1.41, "C34–C36": 1.43}, "bader_charge_e": -1.23, "bader_charges_e": {"Al1": 1.11, "C2": -0.66, "C5": 0.08, "C7": 0.02, "C11": 0.01, "C15": -0.72, "C18": 0.08, "C20": 0.02, "C24": 0.01, "C28": -0.31, "C30": -0.07, "C32": -0.07, "C34": -0.41, "C36": -0.07}, "work_function_eV": {"clean": 4.06, "with_it": 3.83}, "largest_move_of_a_slab_atom_Å": 0.6, "wavenumbers_cm-1": "53i 30 43 51 53 58 75 84 91 92 114 118 130 150 167 179 199 204 226 234 252 268 286 291 343 372 375 400 419 508 521 573 589 593 622 709 710 748 806 807 810 819 854 871 891 896 922 929 937 940 963 975 995 1008 1034 1042 1047 1054 1102 1136 1138 1155 1157 1162 1183 1228 1289 1291 1303 1305 1323 1340 1340 1350 1359 1362 1385 1394 1406 1420 1424 1430 1431 1443 1445 1447 1448 1459 2807 2828 2860 2880 2906 2912 2914 2925 2935 2937 2970 2972 2974 2981 2988 2990 2993 2996 3046 3065 3097 3113 3123", "structure_Å": "Al1 0.00 0.00 2.53; C2 1.03 1.07 3.85; H3 0.21 1.68 4.29; H4 1.40 0.45 4.69; C5 2.14 2.03 3.38; H6 1.91 2.36 2.34; C7 2.20 3.30 4.24; H8 2.44 3.04 5.29; H9 2.98 3.99 3.87; H10 1.24 3.83 4.23; C11 3.51 1.35 3.35; H12 4.29 2.04 3.01; H13 3.52 0.48 2.67; H14 3.79 1.00 4.36; C15 1.05 -2.36 2.58; H16 0.72 -3.41 2.46; H17 0.17 -1.98 3.15; C18 2.26 -2.33 3.54; H19 2.75 -1.34 3.48; C20 1.80 -2.54 4.99; H21 1.32 -3.52 5.10; H22 2.66 -2.51 5.69; H23 1.08 -1.77 5.31; C24 3.30 -3.39 3.18; H25 2.86 -4.40 3.23; H26 4.16 -3.35 3.87; H27 3.68 -3.25 2.16; C28 -3.62 -1.15 2.65; H29 -4.48 -1.76 2.39; C30 -3.69 0.26 2.99; H31 -4.52 0.92 2.74; C32 -2.56 0.60 3.71; H33 -2.33 1.58 4.10; C34 -1.71 -0.58 3.82; H35 -1.02 -0.74 4.65; C36 -2.43 -1.66 3.21; H37 -2.12 -2.70 3.21; Al(s) 1.22 -1.90 0.53; Al(s) -0.88 0.47 0.18; Al(s) -3.14 -1.58 0.33"}}, "notes": ["Whatever has over nine atoms other than H is in a wider cell than the rest. Each energy is taken against its own cell's clean slab.", "In RPBE the reactant lies above the free molecule at this structure, so that method's rates here mean little.", "No barrier was sought between the gas and its adsorbed state."], "run_times": ["a search for a fragment's poses with the learned potential PET-MAD (147 atoms): 1,954 s on 16 vCPUs (Intel Xeon).", "a search for a step's saddles with the learned potential PET-MAD (147 atoms): 3,098 s on 16 vCPUs (AMD EPYC).", "rev-vdW-DF2 search for a saddle and its ends in our DFT code, with the learned potential PET-MAD choosing the steps, 2 runs (147 atoms): 1,120 to 4,941 s each on 16 vCPUs (AMD EPYC).", "rev-vdW-DF2 relaxation of a slab in our DFT code (110 atoms): 31 s on 16 vCPUs (AMD EPYC).", "rev-vdW-DF2 single point on a slab in our DFT code, with a search for lower electronic states, 3 runs (110 to 147 atoms): 26 to 424 s each on 16 vCPUs (AMD EPYC).", "r²SCAN+rVV10 single point on a slab in our DFT code, with a search for lower electronic states, 2 runs (110 to 147 atoms): 165 to 689 s each on 16 vCPUs (AMD EPYC, Intel Xeon).", "optB88-vdW single point on a slab in our DFT code, with a search for lower electronic states, 2 runs (110 to 147 atoms): 61 to 218 s each on 16 vCPUs (AMD EPYC, Intel Xeon).", "RPBE single point on a slab in our DFT code, with a search for lower electronic states, 2 runs (110 to 147 atoms): 47 to 272 s each on 16 vCPUs (AMD EPYC, Intel Xeon).", "searches for saddles and their ends with a learned potential, and not DFT (147 atoms): 33 s on one shared H100.", "rev-vdW-DF2 force constants of an adsorbate by finite differences in our DFT code, 7 runs (147 atoms): 839 to 2,899 s each on 16 vCPUs (AMD EPYC, Intel Xeon)."]}